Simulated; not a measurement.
{"formula": "Sb2S3", "space_group": "Pnma", "property": "the optical frequencies, with the atoms that move in each", "method": {"name": "lattice dynamics at Γ, starting from the crystal as relaxed in LDA", "program": "our DFT code", "run_in": "LDA", "as_run": ["Our DFT code calculated the vibrations at Γ by perturbation theory in LDA, for the relaxed crystal."], "in_general": "The harmonic frequencies at the zone centre of the primitive cell are calculated in the ground state's own method and magnetic order, for a metal or an insulator. They leave out the longitudinal shift, anharmonicity and the rest of the zone, so they can't show that a crystal is stable. Against 15 or more crystals' measurements, r²SCAN's and HSE06's highest frequency was typically 2 or 3% off, more if soft. Our DFT code gives the force constants, or VASP the forces on displaced atoms, from which our own scripts take them. The scripts impose the crystal's symmetry and the acoustic sum rule, and find the modes."}, "notes": ["Our DFT code calculated the vibrations at Γ by perturbation theory in LDA, for the relaxed crystal."], "structure": {"cell": {"a": 11.032, "b": 3.811, "c": 10.801}, "sites": [["Sb", "4c", 0.0207, 0.25, 0.1742], ["Sb", "4c", 0.344, 0.25, 0.9671], ["S", "4c", 0.0499, 0.25, 0.6271], ["S", "4c", 0.2123, 0.25, 0.3069], ["S", "4c", 0.3743, 0.25, 0.5583]], "relaxed_in": "LDA", "starting_structure": "a measured one from the Crystallography Open Database"}, "values": {"lowest_optical_vibration_at_Γ_in_cm⁻¹": 28, "highest_vibration_at_Γ_without_the_longitudinal_shift_in_cm⁻¹": 323}, "notes_on_the_results": {"notes": ["Optical vibrations at Γ in cm⁻¹, each with the element that has the largest share of its kinetic energy: 28 (82% Sb), 35 (81% Sb), 43 (97% Sb), 47 (88% Sb), 47 (96% Sb), 52 (77% Sb), 53 (90% Sb), 58 (90% Sb), 60 (90% Sb), 67 (91% Sb), 67 (90% Sb), 73 (76% Sb), 75 (85% Sb), 79 (79% Sb), 83 (58% Sb), 89 (54% Sb), 99 (80% Sb), 100 (84% Sb), 114 (82% Sb), 121 (72% S), 124 (89% Sb), 127 (52% S), 132 (85% Sb), 133 (68% S), 137 (82% S), 167 (97% S), 168 (96% S), 186 (98% S), 195 (95% S), 197 (99% S), 198 (96% S), 201 (93% S), 202 (87% S), 206 (85% S), 207 (96% S), 208 (94% S), 211 (99% S), 222 (94% S), 224 (92% S), 231 (96% S), 233 (95% S), 242 (81% S), 246 (89% S), 251 (81% S), 252 (87% S), 254 (88% S), 256 (92% S), 263 (85% S), 280 (85% S), 280 (94% S), 284 (89% S), 292 (85% S), 295 (85% S), 296 (89% S), 297 (85% S), 305 (79% S), 323 (81% S). In a polar crystal these are the transverse frequencies.", "Each element's frequency in cm⁻¹, if one of its atoms moved in every primitive cell, all in step, with the other atoms held, as a root mean square over sites and directions: Sb 118 and S 221. That leaves out the forces between an atom and its own copies, the nearest 3.8 Å away, so an atom that moved alone could be far faster. The root mean square of all the frequencies at Γ, with the three acoustic ones as zero, is 187 cm⁻¹."]}, "run_times": {"this_calculation": ["Our DFT code, LDA DFPT Γ-point phonons with their ground state, 2 runs (20 atoms): 20 min (48 k-points) and 21 min (224 k-points) on 16 vCPUs (Intel Xeon)."]}}